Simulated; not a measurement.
{"formula": "Pd(SO4)2", "space_group": "C2/m", "property": "electronic permittivity and Born charges", "method": {"name": "HSE06 perturbation theory, with the ions held, on the structure from r²SCAN+rVV10", "program": "dft", "known_error": "In our tests of HSE06 on 19 crystals without moments, the electronic permittivity was typically 2% from the measured one, and at worst 35% too low."}, "notes": ["The indices and the reflectance, at normal incidence, hold well below the gap and above the vibrations, and the polarisability is by Clausius and Mossotti's relation. A single permittivity is a mean over directions, and the single index and the reflectance follow from the mean electronic permittivity. The principal indices are listed lowest first, and the birefringence is their spread.", "Tensors have x along a and y in the plane of a and b, and a Born tensor is that of the atom at its site's listed position, with a row for each direction of the field. An element's sites are numbered in the structure's order.", "The structure's stability wasn't tested in HSE06.", "The remaining notes are on the crystal's structure and ground state.", "In our tests on compounds of Rh, Ir, Pd, Pt or Au with oxygen or a halogen, the gap in r²SCAN+rVV10 was typically 30 to 50% narrower than HSE06's, which may itself be too wide."], "caution": "The crystal's structure or ground state is in some doubt; see the notes after the results.", "values": {"electronic_permittivity": 3.77, "refractive_index": 1.94, "principal_refractive_indices": [1.498, 1.954, 2.289], "birefringence": 0.79, "reflectance_below_the_gap": 0.102, "electronic_polarisability_Å3_per_formula_unit": 16.1, "electronic_permittivity_tensor": [[3.89, 0, -0.3], [0, 2.24, 0], [-0.3, 0, 5.17]], "born_charges_e": [{"site": "Pd", "mean": 3.0, "tensor": [[3.14, 0, -0.85], [0, 1.07, 0], [-0.62, 0, 4.79]]}, {"site": "S", "mean": 3.81, "tensor": [[3.68, 0, -0.39], [0, 1.56, 0], [-3.24, 0, 6.19]]}, {"site": "O1", "mean": -1.69, "tensor": [[-0.69, 0, -0.39], [0, -0.44, 0], [0.26, 0, -3.93]]}, {"site": "O2", "mean": -1.21, "tensor": [[-1.51, 0, -0.34], [0, -0.61, 0], [0.3, 0, -1.51]]}, {"site": "O3", "mean": -1.21, "tensor": [[-1.53, -0.09, 0.77], [-0.09, -0.52, 0.04], [1.49, -0.1, -1.57]]}]}, "structure": {"cell": {"a": 9.518, "b": 6.59, "c": 4.55, "beta": 100.8}, "sites": [["Pd", "2a", 0, 0, 0], ["S", "4i", 0.1966, 0, 0.6576], ["O", "4i", 0.1748, 0, 0.321], ["O", "4i", 0.3467, 0, 0.7636], ["O", "8j", 0.115, 0.1754, 0.7654]], "relaxed_in": "r²SCAN+rVV10", "starting_structure": "a calculated one from the Alexandria database"}, "ground_state": {"method": "r²SCAN+rVV10", "program": "dft", "energy_above_hull_meV_per_atom": 0, "magnetic_order": "none"}, "notes_on_the_results": {"notes": ["The remaining notes are on the crystal's structure and ground state.", "Learned potentials relaxed some other structures of this formula and put them higher, and DFT didn't calculate them, so one may still be lower."]}, "run_times": {"this_property": ["HSE06 single point (11 atoms, 30 k-points): 12 s on 16 vCPUs (Intel Xeon).", "HSE06 DFPT permittivity and Born charges with their ground state (11 atoms, 30 k-points, further k-points of its own for the field's response): 39 s on 16 vCPUs (AMD EPYC).", "Together these used 14 vCPU-minutes."]}}